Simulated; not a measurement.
{"title": "The resistivity that dilute Ni adds to Al3Zr", "method": "Plane-wave PAW DFT in our DFT code, at 570 eV with a Fermi–Dirac smearing of 0.1 eV. In a small cell of 72 sites, r²SCAN relaxed each defect from one or more shaken starts with no symmetry, and the lowest end was searched for lower electronic and magnetic states in each functional but LAK, which is run without spin, and only where r²SCAN finds no moment. A moment that gains under 0.01 eV is dropped. That form, and up to two within 0.2 eV of it, were then relaxed with their symmetry held in a large cell of 200 sites at the crystal's own lattice, which chose between them. The resistivity is that of a lone defect in the infinite metal, to all orders in the large cell's self-consistent potential (on 3×3×3 k-points), and is averaged over its equivalent sites and orientations. One at.% is one defect for each 100 of the crystal's atoms. PBEsol, RPBE and LAK take the same structure, scaled to their own volume of the crystal. It's the cold, dilute limit, with no phonons, clusters or Kondo effect, and with no spin–orbit coupling unless that is named.", "our tests": "In our r²SCAN tests on about ten symmetric defects in six good metals, a denser mesh or a smearing of 0.04 eV changed the resistivity by at most 2%, and a cell of half the size by at most 4% (or 5% for one very weak scatterer). On 28 impurities' places, about twice as many fresh starts of the same kinds found nothing lower by more than about 0.01 eV, but other kinds of start often did. The functionals' spread is no bound on the error. Where H, B, C, N, O, F, P, S, Cl or Ar stands for a host atom, it was also searched from farther off that site. That found a lower form or pair at about one site in five, as their records say. Other guests had that search only in a few roomy hosts. About 600 of the searched sites also had a wider search in VASP, which led to a still lower form or pair at about 4% of them, so some of the rest probably have one too.", "lab check": "This method passed its lab check on elemental metals. The main method differed from the measured residual resistivities of 67 solutes and vacancies, in 12 elemental metals, by 30% on average, where our limit for passing is 35%. The 6 vacancies were off by a factor of 1.6 on average (5 too high), and the 12 solutes in cobalt by a factor of 1.6 on average (11 too low). The worst was a magnetic solute, too low by a factor of 4.9 in r²SCAN, but within a quarter in three other functionals. The main method differed from 6 less certain values, among them Ru's only two, by a factor of 2.3 on average. We found no measurement for Rh, Ir or a compound.", "host": {"formula": "Al3Zr", "structure": "D023", "space group": "I4/mmm (139)", "a, b and c in r²SCAN, Å": [4.002, 4.002, 17.221]}, "defects": [{"defect": "Ni bound to a vacancy on the Zr site", "the added resistivity in the dilute limit, in µΩ·cm per at.%, as a mean over directions": {"r²SCAN": 48.2, "PBEsol": 48.3, "RPBE": 48.6, "LAK": 47.2}, "the methods' range, as % of their mean": 3, "that resistivity along each axis, in r²SCAN": {"a": 36.6, "c": 71.4}, "that resistivity from the small cell, in r²SCAN": {"relaxed": 48.0, "with the host's atoms left on their sites": 51.3}, "the relaxed defect, in r²SCAN": {"nearest atoms' distances from it, Å (and those of their sites in the perfect crystal)": ["4 Al at 2.51 (2.51)", "4 Al at 2.73 (2.90)"], "largest move of a host atom, Å": 0.18, "distance from the site's middle, Å": 0.75, "swelling of the crystal at a fixed number of sites, Å³, from the stress": -7.6, "Bader charge, e": -1.88, "host atoms' median Bader charges, e": {"Zr": 0.82}}, "search": {"starts": 1}}, {"defect": "Ni on the Al site 4c", "the added resistivity in the dilute limit, in µΩ·cm per at.%, as a mean over directions": {"r²SCAN": 13.7, "PBEsol": 13.4, "RPBE": 13.4, "LAK": 13.9}, "the methods' range, as % of their mean": 4, "that resistivity along each axis, in r²SCAN": {"a": 9.53, "c": 22.2}, "that resistivity from the small cell, in r²SCAN": {"relaxed": 16.0, "with the host's atoms left on their sites": 21.8}, "the relaxed defect, in r²SCAN": {"nearest atoms' distances from it, Å (and those of their sites in the perfect crystal)": ["4 Al at 2.69 (2.83)", "4 Al at 2.81 (2.95)", "4 Zr at 2.90 (2.86)"], "largest move of a host atom, Å": 0.14, "swelling of the crystal at a fixed number of sites, Å³, from the stress": -4.6, "Bader charge, e": -1.21, "host atoms' median Bader charges, e": {"Zr": 0.83}}, "search": {"starts": 1}, "doubts": ["Some of these results are doubtful; see the notes after them."], "notes_on_the_results": {"doubts": ["The small cell's value is 17% higher, so the large one's may not have converged."]}}, {"defect": "Ni on the Al site 4d", "the added resistivity in the dilute limit, in µΩ·cm per at.%, as a mean over directions": {"r²SCAN": 18.8, "PBEsol": 18.1, "RPBE": 18.0, "LAK": 18.8}, "the methods' range, as % of their mean": 4, "that resistivity along each axis, in r²SCAN": {"a": 12.7, "c": 31.1}, "that resistivity from the small cell, in r²SCAN": {"relaxed": 20.4, "with the host's atoms left on their sites": 25.9}, "the relaxed defect, in r²SCAN": {"nearest atoms' distances from it, Å (and those of their sites in the perfect crystal)": ["4 Al at 2.73 (2.83)", "4 Al at 2.76 (2.93)", "4 Zr at 3.05 (3.02)"], "largest move of a host atom, Å": 0.19, "swelling of the crystal at a fixed number of sites, Å³, from the stress": -4.8, "Bader charge, e": -1.12, "host atoms' median Bader charges, e": {"Zr": 0.83}}, "search": {"starts": 1}}, {"defect": "Ni on the Al site 4e", "the added resistivity in the dilute limit, in µΩ·cm per at.%, as a mean over directions": {"r²SCAN": 15.5, "PBEsol": 15.1, "RPBE": 15.3, "LAK": 15.7}, "the methods' range, as % of their mean": 4, "that resistivity along each axis, in r²SCAN": {"a": 9.98, "c": 26.4}, "that resistivity from the small cell, in r²SCAN": {"relaxed": 16.8, "with the host's atoms left on their sites": 19.8}, "the relaxed defect, in r²SCAN": {"nearest atoms' distances from it, Å (and those of their sites in the perfect crystal)": ["4 Al at 2.55 (2.61)", "4 Zr at 2.85 (2.85)"], "largest move of a host atom, Å": 0.07, "distance from the site's middle, Å": 0.48, "swelling of the crystal at a fixed number of sites, Å³, from the stress": -3.1, "Bader charge, e": -1.62, "host atoms' median Bader charges, e": {"Zr": 0.83}}, "search": {"starts": 1}}], "where it sits": {"about": "Each place's energy over the lowest one's, in eV, with any host atom that it replaces returned to the crystal. Vibrations are left out, and this doesn't say how much dissolves. The energies depend on the host's chemical potentials, and are given at the two outer bounds, where one of its own point defects costs nothing. A compound that forms a second phase first can stop an eV or more short of either. A functional is left out if those defects lack it, or if in it they would form by themselves. A place that is lowest at both bounds is lowest at any composition, and otherwise these don't settle it.", "at the bound that is rich in Al": {"bound to a vacancy on the Zr site": {"r²SCAN": 0.0, "PBEsol": 0.0, "RPBE": 0.0}, "on the Al site 4c": {"r²SCAN": 0.93, "PBEsol": 0.78, "RPBE": 0.76}, "on the Al site 4d": {"r²SCAN": 1.24, "PBEsol": 1.1, "RPBE": 1.06}, "on the Al site 4e": {"r²SCAN": 1.32, "PBEsol": 1.19, "RPBE": 1.13}}, "at the bound that is rich in Zr": {"bound to a vacancy on the Zr site": {"r²SCAN": 2.81, "PBEsol": 2.69, "RPBE": 2.5}, "on the Al site 4c": {"r²SCAN": 0.0, "PBEsol": 0.0, "RPBE": 0.0}, "on the Al site 4d": {"r²SCAN": 0.31, "PBEsol": 0.33, "RPBE": 0.3}, "on the Al site 4e": {"r²SCAN": 0.39, "PBEsol": 0.42, "RPBE": 0.37}}, "halfway between those": {"bound to a vacancy on the Zr site": {"r²SCAN": 0.94, "PBEsol": 0.96, "RPBE": 0.87}, "on the Al site 4c": {"r²SCAN": 0.0, "PBEsol": 0.0, "RPBE": 0.0}, "on the Al site 4d": {"r²SCAN": 0.31, "PBEsol": 0.33, "RPBE": 0.3}, "on the Al site 4e": {"r²SCAN": 0.39, "PBEsol": 0.42, "RPBE": 0.37}}}, "series": ["The resistivity of Ni in place of an atom in conductors for wiring", "The resistivity of foreign atoms on the Zr site of Al3Zr", "The resistivity of foreign atoms on the Al site 4c of Al3Zr", "The resistivity of foreign atoms on the Al site 4d of Al3Zr", "The resistivity of foreign atoms on the Al site 4e of Al3Zr"], "structures, in r²SCAN": {"crystal": {"primitive vectors, Å": [[0.0, -4.0022, 0.0], [-4.0022, 0.0, 0.0], [2.0011, -2.0011, -8.6106]], "atoms, Å": ["Zr -2.0011 -2.0011 -6.5657", "Zr 0 -4.0022 -2.0449", "Al -2.0011 0 0", "Al 0 -2.0011 0", "Al 0 -2.0011 -4.3053", "Al -2.0011 -4.0022 -4.3053", "Al -2.0011 -2.0011 -2.1613", "Al 0 -4.0022 -6.4493"], "supercell, in primitive vectors": [[2, -2, 1], [-2, -3, -1], [3, 2, -1]]}, "Ni bound to a vacancy on the Zr site": {"place in the crystal, Å": [-2.001, -2.001, -6.566], "nearest atoms, from there": ["Ni 0 0 0.75", "Al -1.874 -1.874 0.087", "Al 1.874 -1.874 0.087", "Al -1.874 1.874 0.087", "Al 1.874 1.874 0.087", "Al 1.938 0 -2.036", "Al -1.938 0 -2.036", "Al 0 -1.938 -2.036", "Al 0 1.938 -2.036", "Al -1.993 0 2.278", "Al 1.993 0 2.278", "Al 0 -1.993 2.278", "Al 0 1.993 2.278", "Zr -4.002 0 -0.002", "Zr 4.002 0 -0.002", "Zr 0 -4.002 -0.002", "Zr 0 4.002 -0.002", "Zr 0 0 -4.136", "Al 0 0 4.421", "Al 1.979 3.973 -2.043", "Al 3.973 1.979 -2.043", "Al 3.973 -1.979 -2.043", "Al -1.979 3.973 -2.043", "Al 1.979 -3.973 -2.043", "Al -3.973 1.979 -2.043", "Al -1.979 -3.973 -2.043", "Al -3.973 -1.979 -2.043"]}, "Ni on the Al site 4c": {"place in the crystal, Å": [-2.001, 0.0, 0.0], "nearest atoms, from there": ["Ni 0 0 0", "Al -1.894 -1.912 0", "Al 1.894 -1.912 0", "Al -1.894 1.912 0", "Al 1.894 1.912 0", "Al 0 -1.929 -2.039", "Al 0 1.929 2.039", "Al 0 -1.929 2.039", "Al 0 1.929 -2.039", "Zr 2.027 0 2.075", "Zr -2.027 0 -2.075", "Zr -2.027 0 2.075", "Zr 2.027 0 -2.075", "Al -3.986 0 0", "Al 3.986 0 0", "Al 0 -4.017 0", "Al 0 4.017 0", "Al 0 0 4.291", "Al 0 0 -4.291", "Zr -1.993 -3.987 -2.039", "Zr 1.993 -3.987 -2.039", "Zr 1.993 3.987 2.039", "Zr -1.993 3.987 -2.039", "Zr -1.993 3.987 2.039", "Zr 1.993 -3.987 2.039", "Zr -1.993 -3.987 2.039", "Zr 1.993 3.987 -2.039"]}, "Ni on the Al site 4d": {"place in the crystal, Å": [0.0, -2.001, -4.305], "nearest atoms, from there": ["Ni 0 0 0", "Al 1.931 -1.931 0", "Al -1.931 -1.931 0", "Al 1.931 1.931 0", "Al -1.931 1.931 0", "Al 1.927 0 1.973", "Al -1.927 0 1.973", "Al 0 -1.927 -1.973", "Al 0 1.927 -1.973", "Zr 2.03 0 -2.271", "Zr -2.03 0 -2.271", "Zr 0 -2.03 2.271", "Zr 0 2.03 2.271", "Al -4.014 0 -0.005", "Al 4.014 0 -0.005", "Al 0 -4.014 0.005", "Al 0 4.014 0.005", "Al 0 0 4.281", "Al 0 0 -4.281", "Al -3.998 -2.001 -2.127", "Al 3.998 -2.001 -2.127", "Al 2.001 -3.998 2.127", "Al -2.001 -3.998 2.127", "Al -3.998 2.001 -2.127", "Al 2.001 3.998 2.127", "Al 3.998 2.001 -2.127", "Al -2.001 3.998 2.127"]}, "Ni on the Al site 4e": {"place in the crystal, Å": [-2.001, -2.001, -2.161], "nearest atoms, from there": ["Ni 0 0 0.479", "Zr -2.002 -2.002 0.114", "Zr 2.002 -2.002 0.114", "Zr -2.002 2.002 0.114", "Zr 2.002 2.002 0.114", "Al -1.964 0 -2.089", "Al 1.964 0 -2.089", "Al 0 -1.964 -2.089", "Al 0 1.964 -2.089", "Al -1.942 0 2.132", "Al 0 1.942 2.132", "Al 1.942 0 2.132", "Al 0 -1.942 2.132", "Al -3.991 0 0.003", "Al 3.991 0 0.003", "Al 0 -3.991 0.003", "Al 0 3.991 0.003", "Al 0 0 4.348", "Zr 0 0 -4.4"]}}, "run_times": ["r²SCAN relaxation of the perfect crystal in our DFT code (8 atoms): 19 s on 8 vCPUs (AMD EPYC).", "r²SCAN relaxations from several starts, without symmetry, in our DFT code, 4 runs (72 atoms): 236 to 616 s each on 16 vCPUs (AMD EPYC, Intel Xeon, Intel Xeon 6975P-C).", "r²SCAN search for lower electronic states in our DFT code, 4 runs (72 atoms): 203 to 761 s each on 16 vCPUs (AMD EPYC, AMD EPYC 9755, Intel Xeon).", "PBEsol stresses of the perfect crystal, for its volume, in our DFT code (8 atoms): 44 s on 8 vCPUs (AMD EPYC).", "PBEsol search for lower electronic states in our DFT code, 4 runs (72 atoms): 84 to 140 s each on 16 vCPUs (AMD EPYC, Intel Xeon, Intel Xeon 6975P-C).", "RPBE stresses of the perfect crystal, for its volume, in our DFT code (8 atoms): 45 s on 8 vCPUs (AMD EPYC).", "RPBE search for lower electronic states in our DFT code, 4 runs (72 atoms): 100 to 207 s each on 16 vCPUs (AMD EPYC, AMD EPYC 9755, Intel Xeon 6975P-C).", "r²SCAN relaxation in our DFT code, 4 runs (200 atoms): 98 to 364 s each on 16 vCPUs (AMD EPYC, AMD EPYC 9755, Intel Xeon 6975P-C).", "r²SCAN residual resistivity in our DFT code, 12 runs (72 to 200 atoms): 88 to 443 s each on 16 vCPUs (AMD EPYC, AMD EPYC 9755, Intel Xeon, Intel Xeon 6975P-C).", "PBEsol residual resistivity in our DFT code, 4 runs (200 atoms): 226 to 486 s each on 16 vCPUs (AMD EPYC, Intel Xeon).", "RPBE residual resistivity in our DFT code, 4 runs (200 atoms): 180 to 401 s each on 16 vCPUs (AMD EPYC, Intel Xeon 6975P-C).", "LAK stresses of the perfect crystal, for its volume, in our DFT code (8 atoms): 39 s on 8 vCPUs (AMD EPYC).", "LAK residual resistivity in our DFT code, 4 runs (200 atoms): 201 to 589 s each on 16 vCPUs (AMD EPYC, Intel Xeon, Intel Xeon 6975P-C).", "r²SCAN single point on the perfect supercell in our DFT code, 2 runs (72 to 200 atoms): 9 to 32 s each on 16 vCPUs (AMD EPYC).", "PBEsol single point on the perfect supercell in our DFT code (200 atoms): 19 s on 16 vCPUs (AMD EPYC).", "RPBE single point on the perfect supercell in our DFT code (200 atoms): 23 s on 16 vCPUs (AMD EPYC).", "r²SCAN stresses of the perfect crystal, for its volume, in our DFT code (8 atoms): 35 s on 8 vCPUs (AMD EPYC)."]}